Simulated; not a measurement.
{"formula": "Ti4W2Ga3C3", "space_group": "C2/c", "property": "relaxed structure and formation energy", "method": {"name": "r²SCAN", "program": "dft", "known_error": "On alloys and other crystals with few anions or none in our tests, it missed measured formation enthalpies by 0.05 eV per atom and volumes by 1.5% on average. Its competing phases and elements may have used any of our builds. Put on one zero, their energies agreed within 0.13 meV per atom in nine of ten, but about one magnetic run in fifty ended in another state."}, "notes": ["A learned potential took the relaxation's first steps, and DFT finished it. No distortion of lower symmetry was looked for, except any that an order of spins or orbitals brings, so the crystal may be unstable against one.", "The values with spin–orbit coupling rest on a further run, with no atom moved. All the others leave it out.", "The hull is built from a list of measured and predicted phases of these elements, in the same method. Most of those were relaxed by a learned potential and then loosely by DFT, which in a few left the potential's cell as it was.", "In our tests the cohesive energies of 22 transition metals missed by 0.4 eV per atom on average, and a compound carries its elements' errors in proportion.", "The states at the Fermi level are averaged over about 0.1 eV.", "A label such as Ti1 counts that element's sites, in the structure's order.", "The formation energy is relative to ω-Ti (lower in r²SCAN than its usual form), bcc W, α-Ga and graphite.", "Our list of phases has no other structure of this formula, so none was compared."], "structure": {"cell": {"a": 9.107, "b": 5.267, "c": 13.634, "beta": 102.86}, "sites": [["Ti", "8f", 0.1131, 0.0798, 0.0908], ["Ti", "8f", 0.2181, 0.0861, 0.4093], ["W", "8f", 0.0584, 0.4139, 0.9164], ["Ga", "4e", 0, 0.8977, 0.25], ["Ga", "8f", 0.1572, 0.4266, 0.2492], ["C", "4c", 0.25, 0.25, 0], ["C", "8f", 0.0842, 0.2474, 0.5]], "relaxed_in": "r²SCAN", "before_relaxation": {"source": "a calculated one from the Open Quantum Materials Database", "space_group": "C2/c", "cell": {"a": 9.143, "b": 5.291, "c": 13.726, "beta": 102.86}, "sites": [["Ti", "8f", 0.113, 0.0794, 0.0905], ["Ti", "8f", 0.2182, 0.0856, 0.4096], ["W", "8f", 0.0583, 0.4143, 0.9165], ["Ga", "4e", 0, 0.8983, 0.25], ["Ga", "8f", 0.1583, 0.4228, 0.2492], ["C", "4c", 0.25, 0.25, 0], ["C", "8f", 0.084, 0.248, 0.5]]}}, "values": {"formation_energy_eV_per_atom": -0.658, "energy_above_hull_meV_per_atom": 0, "cohesive_energy_eV_per_atom": 6.16, "band_gap_eV": 0.0, "states_at_fermi_level_per_eV_per_atom": 0.31, "unenhanced_sommerfeld_coefficient_mJ_per_K2_per_mol_of_atoms": 0.74, "density_g_per_cm3": 8.38, "volume_Å3_per_atom": 13.28, "magnetic_order": "none", "formation_energy_with_spin_orbit_eV_per_atom": -0.651, "band_gap_with_spin_orbit_eV": 0.0, "states_at_fermi_level_with_spin_orbit_per_eV_per_atom": 0.31, "dimensions_of_bonding": 3, "is_polar": false, "nearest_neighbours_Å": {"W–C": 2.05, "Ti–C": 2.1, "W–Ga": 2.75}, "neighbours": {"Ti1 and Ti2": "3 C at 2.10 to 2.14 Å, 3 Ga at 2.77 to 2.79 Å, 4 W at 2.91 to 3.08 Å and 5 Ti at 2.97 to 3.08 Å", "W": "3 C (1 at 2.05 and 2 at 2.10 Å), 3 Ga (1 at 2.75, 1 at 2.76 and 1 at 2.77 Å), 1 W at 2.87 Å and 8 Ti (2 at 2.91, 4 at 3.02 and 2 at 3.08 Å)", "Ga1 and Ga2": "2 W at 2.75 to 2.77 Å, 4 Ti at 2.77 to 2.79 Å and 6 Ga at 2.87 to 3.13 Å [anticuboctahedron]", "C1": "2 W at 2.05 Å and 4 Ti at 2.14 Å [CW₂Ti₄ octahedron]", "C2": "2 W at 2.10 Å and 4 Ti (2 at 2.10 and 2 at 2.13 Å) [CW₂Ti₄ octahedron, angles 86 to 93°]"}, "lowest_mixture_of_other_formulas": [{"formula": "Ti3GaC2", "space_group": "P6_3/mmc", "share_of_atoms": 0.562, "formation_energy_eV_per_atom": -0.925, "structure_is_by_analogy": true}, {"formula": "WGa4", "space_group": "Im-3m", "share_of_atoms": 0.195, "formation_energy_eV_per_atom": -0.091, "structure_is_by_analogy": true}, {"formula": "Ti5WC6", "space_group": "C2/m", "share_of_atoms": 0.125, "formation_energy_eV_per_atom": -0.87, "structure_is_from": "Alexandria"}, {"formula": "W", "share_of_atoms": 0.117}], "energy_above_that_mixture_meV_per_atom": -11}, "notes_on_the_results": {"notes": ["Through its 3 C, each Ti shares edges with 2 Ti and 1 W, and corners with 5 Ti (Ti–C–Ti 91 to 180°) and 4 W. Through its 3 C, W shares edges with 2 Ti and 1 W, and corners with 8 Ti and 1 W (W–C–W 180°). That count leaves out Ga.", "The relaxed crystal is itself among the listed phases, one from OQMD.", "No lower state came from starting with parallel spins."]}, "run_times": {"relaxation_and_ground_state": ["The learned potential PET-MAD, first guess at the structure, which DFT may not use (24 atoms): 14 s on 4 vCPUs (Intel Xeon).", "r²SCAN single point, 5 runs (24 atoms): from 8 s (96 k-points, light settings) to 22 s (300 k-points) on 16 vCPUs, summing to 76 s.", "r²SCAN relaxation (24 atoms, 120 k-points, 6 steps): 18 s on 16 vCPUs (AMD EPYC).", "r²SCAN single point with band energies (24 atoms, 192 k-points, bands at 215 k-points): 37 s on 16 vCPUs (AMD EPYC).", "r²SCAN single point with density of states (24 atoms, 72 k-points, 576-point k-mesh for the density of states): 24 s on 16 vCPUs (AMD EPYC).", "r²SCAN+SOC single point with density of states (24 atoms, 72 k-points, 576-point k-mesh for the density of states): 81 s on 16 vCPUs (AMD EPYC).", "Together these used 64 vCPU-minutes."]}}